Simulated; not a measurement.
{"material": "amorphous SiO₂/largely crystalline HfO₂ with an oxide layer of 75% Li and 25% Ga", "family": "dipole layers between amorphous silica and largely crystalline hafnia", "design": {"dopant": "Li", "codopant": "Ga", "share": 25}, "added_cations_1e14_per_cm2": {"Ga": 1.81, "Li": 5.44}, "method": "Learned potentials made this structure. NEP89 quenched the two films, and PET-MAD relaxed them, and then, with every mass set to 25 u, melted the middle of the stack at 5000 K, held it at 3200 K for 4.5 ps, cooled it to 1400 K in 9 ps and then to 100 K, and relaxed it. r²SCAN at 500 eV (PAW, Γ point, dipole correction) then relaxed it for up to 12 steps, towards 0.12 eV/Å. Atoms tagged 0 stayed where the potentials put them, and those tagged 2 moved as one body. The undoped stacks' and crystalline oxides' values were calculated beforehand in the DFT code, with the same PAW files. A threshold shift is the vacuum step of a blank, which is the same stack with a layer of HfO₂, less this stack's.", "check_against_measurements": "This method missed its check: for six elements, differences between mean shifts were 0.32 V off, where 0.25 was allowed and predicting no change gives 0.44. That supports a large change's direction, and not its size. The other quantities are unchecked. No measured shift was compared for Ga. No measured shift was compared for Li.", "limits": "There is no silicon channel, gate metal or fixed charge, and the layer was put at the interface by hand. The potentials have no explicit long-range electrostatics. PET-MAD's energies favour large dipoles more than r²SCAN's do, so it probably exaggerates differences between layers. The slab's free faces can set its gap. The melt's height is fixed by an assumed volume for each oxide, which the added thickness mostly repeats.", "note": "This is one small glass. Its step scatters from glass to glass by 0.6 to 1.2 V, depending on the layer, so only the mean of many is a prediction. A state's shares are as the DFT code divides it among the atoms, and another division would give other shares.", "zero_of_the_shifts": "The blank only adds HfO₂ to HfO₂, which should shift nothing, yet its vacuum step lies 0.26 ± 0.05 V from that of the stack with no layer, for an unknown cause. So the zero of these shifts is unsure by about that much, and those from the blank were mostly more negative than the measured ones.", "threshold_shift_of_all_cells_V": {"mean": -0.715, "standard_error": 0.075, "cells": 126, "mean_from_the_stack_with_no_layer": -0.449}, "r2SCAN": {"vacuum_step_hafnia_less_silica_eV": -0.577, "slab_gap_eV": 3.931, "highest_filled_state_shares": {"O": 0.94, "Si": 0.01, "Hf": 0.03, "Ga": 0.01, "Li": 0.01}, "lowest_empty_state_shares": {"O": 0.49, "Si": 0.07, "Hf": 0.3, "Ga": 0.11, "Li": 0.04}, "threshold_shift_V": -1.103, "largest_force_left_eV_per_angstrom": 0.102, "dopants": {"Ga": {"effective_coordination_number": 3.85, "oxygen_bond_angstrom": 1.86, "share_of_its_oxygens_on_Si": 0.62, "share_of_its_oxygens_on_Hf": 0.5}, "Li": {"effective_coordination_number": 3.31, "oxygen_bond_angstrom": 1.976, "share_of_its_oxygens_on_Si": 0.68, "share_of_its_oxygens_on_Hf": 0.68}}, "Si_O_Si_bridges": 39, "oxygens_on_one_Si": 18, "O_O_bonds": 0}, "structure_from_the_learned_potentials": {"cell_angstrom": [10.5, 10.5, 28.0], "elements": "O O Si O O Si O Si Si O O O Si O O O O O O O O O O Si O O O O O Si Si O Si Si O O O O Si O O O O Si Si O Si Si Si O O Si Si O Si O O O Si O O O Si O Si O O Si O O O Si O O Hf O O O Hf O Hf O O O O O O Hf O O Hf O O O O O Hf O Hf O Hf O Hf O Hf Hf O Hf Hf Hf O Hf O O Hf O O Hf O Hf O Hf O O O O O O O O Hf Hf O Hf O O O O Hf O Hf O O O O O Ga O O Li Li O Li Li Ga Li Li O", "tags": "10111001000001111011110001100110010111100010001010000010110100100001101012122121121112211211112112221122221222212121212211221221111211122221121211111111111111", "positions_angstrom": [[7.197, 8.028, 11.85], [4.267, 9.809, 9.084], [2.14, 0.754, 12.506], [8.353, 1.078, 13.16], [10.109, 0.337, 15.188], [1.011, 0.326, 7.036], [6.202, 9.382, 7.163], [6.776, 1.003, 12.748], [4.406, 6.244, 7.505], [1.91, 1.123, 5.935], [3.037, 5.492, 7.896], [6.726, 3.792, 5.475], [10.164, 8.204, 6.924], [1.092, 6.36, 10.2], [7.964, 7.043, 16.02], [5.61, 6.08, 16.801], [8.828, 3.429, 11.715], [7.624, 4.59, 7.894], [2.571, 8.46, 10.66], [8.795, 9.92, 10.712], [6.049, 7.759, 14.241], [2.414, 0.528, 10.817], [8.337, 10.475, 8.154], [10.288, 6.881, 9.465], [7.386, 8.302, 9.202], [1.956, 3.894, 9.664], [10.098, 9.261, 13.002], [5.408, 3.419, 7.757], [9.9, 5.67, 8.459], [3.169, 7.323, 11.806], [5.965, 8.473, 12.773], [10.489, 1.35, 7.742], [3.357, 1.663, 6.462], [1.859, 5.096, 10.803], [8.288, 2.269, 6.822], [1.064, 4.371, 11.973], [0.565, 1.495, 12.282], [2.14, 10.012, 13.461], [8.166, 8.431, 10.633], [9.252, 4.658, 5.972], [2.946, 2.609, 7.742], [0.332, 9.541, 6.31], [4.614, 7.932, 12.105], [2.288, 4.052, 8.071], [7.985, 3.82, 6.503], [8.599, 2.178, 9.458], [7.747, 2.82, 10.699], [4.647, 9.438, 7.542], [2.746, 9.818, 9.714], [0.233, 6.815, 6.288], [1.908, 10.267, 8.26], [6.268, 4.406, 8.746], [8.918, 1.454, 8.06], [4.84, 5.424, 6.139], [4.004, 0.53, 17.538], [10.433, 8.205, 8.538], [3.283, 5.813, 11.133], [6.649, 3.924, 10.209], [7.622, 9.087, 7.817], [9.248, 7.218, 10.63], [4.16, 0.255, 6.689], [5.475, 5.844, 8.714], [9.622, 9.419, 14.546], [4.175, 7.852, 7.295], [10.364, 5.351, 6.927], [8.543, 8.26, 6.764], [1.026, 4.237, 7.07], [7.065, 8.282, 15.44], [6.194, 8.999, 16.589], [4.233, 2.712, 5.545], [6.75, 1.665, 11.274], [5.255, 3.833, 6.16], [8.872, 3.865, 14.579], [6.656, 0.749, 22.464], [6.875, 2.608, 18.066], [6.66, 4.249, 22.474], [1.405, 0.747, 22.465], [5.397, 0.843, 18.358], [2.701, 9.49, 22.096], [10.404, 8.151, 15.179], [6.879, 6.113, 18.404], [9.427, 2.497, 20.705], [5.689, 7.794, 18.932], [0.174, 0.974, 18.92], [5.611, 4.28, 18.794], [9.098, 7.749, 22.517], [6.705, 5.996, 20.513], [4.339, 4.611, 16.95], [0.326, 4.194, 18.889], [6.701, 9.499, 20.507], [9.794, 7.81, 17.122], [7.894, 0.836, 18.562], [2.683, 5.902, 16.384], [6.101, 1.979, 13.861], [6.706, 2.505, 20.511], [5.573, 3.035, 16.451], [9.672, 4.048, 16.42], [1.453, 5.993, 20.513], [2.703, 2.493, 22.098], [6.657, 7.75, 22.466], [7.078, 9.39, 18.386], [10.498, 5.871, 16.92], [7.953, 9.496, 22.091], [4.173, 9.492, 20.705], [0.039, 0.747, 20.991], [7.954, 2.495, 22.095], [5.955, 10.108, 12.793], [7.954, 5.996, 22.098], [2.702, 5.991, 22.1], [0.038, 7.746, 20.992], [3.847, 7.743, 22.523], [1.516, 2.536, 18.481], [3.851, 4.241, 22.525], [2.785, 0.888, 18.574], [5.288, 7.743, 20.995], [0.422, 7.64, 18.855], [4.176, 5.993, 20.712], [9.614, 0.752, 17.222], [1.405, 7.743, 22.468], [0.042, 4.246, 20.995], [2.856, 4.095, 18.249], [2.07, 9.138, 18.545], [9.098, 0.743, 22.516], [9.425, 9.497, 20.699], [0.839, 4.374, 14.604], [3.846, 0.738, 22.518], [1.456, 2.503, 20.511], [3.638, 1.268, 16.122], [0.444, 2.495, 16.767], [0.755, 9.531, 17.167], [4.319, 2.367, 14.626], [5.292, 4.245, 20.999], [3.839, 4.274, 14.838], [1.593, 5.862, 18.282], [3.686, 9.475, 17.316], [4.178, 2.496, 20.711], [1.452, 9.494, 20.509], [9.101, 4.244, 22.518], [5.287, 0.743, 20.993], [8.223, 7.618, 18.594], [10.264, 3.425, 13.14], [1.409, 4.246, 22.473], [3.103, 1.928, 13.079], [9.426, 5.996, 20.709], [8.67, 9.503, 17.087], [8.024, 4.49, 17.702], [2.297, 5.497, 14.614], [8.35, 2.282, 16.62], [7.999, 9.298, 14.586], [7.842, 2.247, 14.8], [4.528, 7.805, 17.384], [2.378, 6.935, 13.228], [1.181, 8.36, 13.566], [1.37, 2.129, 10.251], [9.6, 0.22, 12.107], [1.572, 10.239, 15.424], [6.978, 5.594, 15.387], [2.915, 7.35, 18.552]]}, "structure_after_r2SCAN": {"cell_angstrom": [10.5, 10.5, 28.0], "elements": "O O Si O O Si O Si Si O O O Si O O O O O O O O O O Si O O O O O Si Si O Si Si O O O O Si O O O O Si Si O Si Si Si O O Si Si O Si O O O Si O O O Si O Si O O Si O O O Si O O Hf O O O Hf O Hf O O O O O O Hf O O Hf O O O O O Hf O Hf O Hf O Hf O Hf Hf O Hf Hf Hf O Hf O O Hf O O Hf O Hf O Hf O O O O O O O O Hf Hf O Hf O O O O Hf O Hf O O O O O Ga O O Li Li O Li Li Ga Li Li O", "tags": "10111001000001111011110001100110010111100010001010000010110100100001101012122121121112211211112112221122221222212121212211221221111211122221121211111111111111", "positions_angstrom": [[7.202, 8.038, 11.817], [4.267, 9.809, 9.084], [2.149, 0.802, 12.459], [8.347, 1.105, 13.082], [10.12, 0.381, 15.037], [1.011, 0.326, 7.036], [6.202, 9.382, 7.163], [6.77, 1.014, 12.68], [4.406, 6.244, 7.505], [1.91, 1.123, 5.935], [3.037, 5.492, 7.896], [6.726, 3.792, 5.475], [10.164, 8.204, 6.924], [1.116, 6.376, 10.158], [7.976, 7.085, 15.907], [5.63, 6.139, 16.641], [8.817, 3.455, 11.688], [7.624, 4.59, 7.894], [2.546, 8.478, 10.623], [8.794, 9.934, 10.666], [6.036, 7.775, 14.162], [2.421, 0.555, 10.78], [8.337, 10.475, 8.154], [10.288, 6.881, 9.465], [7.386, 8.302, 9.202], [1.97, 3.899, 9.658], [10.148, 9.301, 12.874], [5.408, 3.419, 7.757], [9.9, 5.67, 8.459], [3.174, 7.345, 11.739], [5.955, 8.494, 12.706], [10.489, 1.35, 7.742], [3.357, 1.663, 6.462], [1.877, 5.118, 10.777], [8.288, 2.269, 6.822], [1.061, 4.406, 11.932], [0.578, 1.54, 12.22], [2.176, 10.067, 13.42], [8.183, 8.444, 10.621], [9.252, 4.658, 5.972], [2.946, 2.609, 7.742], [0.332, 9.541, 6.31], [4.617, 7.962, 12.01], [2.288, 4.052, 8.071], [7.985, 3.82, 6.503], [8.599, 2.178, 9.458], [7.741, 2.829, 10.684], [4.647, 9.438, 7.542], [2.745, 9.838, 9.7], [0.233, 6.815, 6.288], [1.908, 10.267, 8.26], [6.268, 4.406, 8.746], [8.918, 1.454, 8.06], [4.84, 5.424, 6.139], [4.002, 0.604, 17.401], [10.433, 8.205, 8.538], [3.307, 5.827, 11.08], [6.646, 3.94, 10.208], [7.622, 9.087, 7.817], [9.258, 7.221, 10.63], [4.16, 0.255, 6.689], [5.475, 5.844, 8.714], [9.647, 9.452, 14.412], [4.175, 7.852, 7.295], [10.364, 5.351, 6.927], [8.543, 8.26, 6.764], [1.026, 4.237, 7.07], [7.084, 8.321, 15.321], [6.219, 9.089, 16.438], [4.233, 2.712, 5.545], [6.73, 1.66, 11.2], [5.255, 3.833, 6.16], [8.876, 3.962, 14.504], [6.666, 0.817, 22.298], [6.884, 2.666, 17.927], [6.669, 4.316, 22.308], [1.415, 0.815, 22.299], [5.402, 0.931, 18.194], [2.71, 9.557, 21.93], [10.421, 8.183, 15.047], [6.896, 6.186, 18.25], [9.436, 2.564, 20.539], [5.704, 7.864, 18.758], [0.188, 1.035, 18.756], [5.608, 4.352, 18.631], [9.108, 7.816, 22.351], [6.714, 6.063, 20.346], [4.365, 4.679, 16.819], [0.323, 4.237, 18.698], [6.711, 9.566, 20.341], [9.815, 7.875, 16.99], [7.906, 0.894, 18.413], [2.724, 5.976, 16.264], [6.099, 2.014, 13.766], [6.715, 2.573, 20.344], [5.594, 3.105, 16.287], [9.7, 4.12, 16.363], [1.463, 6.061, 20.346], [2.713, 2.56, 21.932], [6.667, 7.818, 22.3], [7.102, 9.45, 18.239], [10.529, 5.95, 16.788], [7.962, 9.563, 21.925], [4.183, 9.559, 20.539], [0.049, 0.814, 20.825], [7.963, 2.562, 21.929], [5.941, 10.126, 12.731], [7.963, 6.063, 21.932], [2.712, 6.058, 21.934], [0.048, 7.813, 20.826], [3.856, 7.81, 22.357], [1.543, 2.588, 18.318], [3.861, 4.309, 22.358], [2.805, 0.929, 18.471], [5.297, 7.811, 20.829], [0.448, 7.72, 18.704], [4.185, 6.061, 20.546], [9.619, 0.815, 17.069], [1.414, 7.81, 22.302], [0.052, 4.314, 20.829], [2.863, 4.154, 18.102], [2.085, 9.214, 18.391], [9.107, 0.811, 22.35], [9.434, 9.565, 20.533], [0.866, 4.413, 14.537], [3.855, 0.805, 22.352], [1.465, 2.57, 20.345], [3.587, 1.394, 16.024], [0.464, 2.536, 16.607], [0.772, 9.595, 17.01], [4.333, 2.444, 14.53], [5.302, 4.313, 20.833], [3.852, 4.345, 14.697], [1.625, 5.937, 18.142], [3.692, 9.558, 17.134], [4.188, 2.563, 20.545], [1.461, 9.561, 20.343], [9.111, 4.312, 22.352], [5.297, 0.811, 20.827], [8.244, 7.687, 18.454], [10.265, 3.47, 13.113], [1.418, 4.313, 22.307], [3.106, 1.994, 12.986], [9.435, 6.063, 20.542], [8.684, 9.561, 16.927], [8.043, 4.55, 17.611], [2.311, 5.547, 14.516], [8.362, 2.358, 16.495], [8.028, 9.293, 14.428], [7.793, 2.386, 14.702], [4.544, 7.887, 17.208], [2.378, 6.967, 13.146], [1.216, 8.411, 13.5], [1.359, 2.178, 10.302], [9.609, 0.275, 12.031], [1.608, 10.335, 15.315], [6.981, 5.655, 15.206], [2.936, 7.427, 18.41]]}, "run_times": ["melt and quench of 2 cells with the learned potential PET-MAD, 64 runs (158 atoms): 2,067 to 6,569 s each on 4 vCPUs (AMD EPYC, Intel Xeon).", "r²SCAN relaxation, 126 runs (158 atoms): 96 to 869 s each on 16 vCPUs (AMD EPYC, Intel Xeon).", "HSE06 single point, 4 runs (158 atoms): 362 to 880 s each on 16 vCPUs (AMD EPYC, Intel Xeon)."]}